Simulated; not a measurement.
{"material": "amorphous Hf₃₅Y₃₄Zr₃₁ oxynitride with 34% N", "family": "amorphous high-κ oxides", "design": {"base": "Hf", "second": "Zr", "second_percent": 31, "third": "Y", "third_percent": 34, "fourth": null, "fourth_percent": 0, "nitrogen": 34}, "nominal_atomic_percent": {"Hf": 13.65, "N": 20.74, "O": 40.26, "Y": 13.26, "Zr": 12.09}, "method": "One cell of this glass, which learned potentials quenched from the melt and DFT then relaxed. One cell's values scatter about the glass's. Springs kept the hot anions from pairing. So fast a quench leaves more disorder than a real glass has, and the composition may really crystallise or unmix. VASP then calculated the cells in r²SCAN+rVV10 at one k-point, without spin. A cell counts as relaxed if no force is over 0.15 eV/Å. A learned potential proposes how the ions follow a strain or a field, and directions in which it slides are pinned. That can leave one cell's modulus a fifth too high. The moduli are Voigt's averages, an upper bound. Neighbours are counted within 1.32 times the cation's usual distance to its three nearest anions, and their means are over the cations. The mean bond length averages each kind of bond's median. The formation energy is from the elements' crystals and molecules, whose runs had their own cutoff and k-meshes, with no correction. The electrons' responses are plain r²SCAN's. The spectrum is of independent electrons on a finer mesh, with the empty bands raised by HSE06's shift. Tauc's line is fitted where α is 30,000 to 200,000 per cm, and no gap is given where it ends well below the cells' lowest transitions. The index is at 633 nm, from ε∞ in a finite field, with that spectrum's dispersion.", "check_against_measurements": {"summary": "Against measurements on dense films and bulk glasses of oxides and oxynitrides, this method's mean error, and its root-mean-square error in a change, were: density 1% low and 5% (45 cases); Young's modulus 18% low and 21% (29 cases); index 1% high and 3% (34 cases); dielectric constant κ 3% low and 37% (76 cases); Tauc gap 13% low and 23% (31 cases, and 1 with no value). Over amorphous materials of all sorts, they were 1% high and 2% for 50 bond lengths, and 1% high and 13% for 53 coordination numbers. No formation energy or thermal conductivity was compared.", "properties": {"density": {"bar": "met", "least_change_taken_as_resolved": "12%"}, "Young's modulus": {"bar": "missed, with an error in a change of 21% (23% among films), against a bar of 11% and 64% for predicting no change", "least_change_taken_as_resolved": "26%"}, "refractive index": {"bar": "missed, with an error in a change of 4.1% among films, against a bar of 3.5% and 19% for predicting no change", "least_change_taken_as_resolved": "7%"}, "dielectric constant κ": {"bar": "missed, with an error in a change of 37% (45% among films), against a bar of 15% and 90% for predicting no change", "least_change_taken_as_resolved": "57%"}, "Tauc gap": {"bar": "missed, with an error in a change of 23%, against a bar of 9% and 39% for predicting no change", "least_change_taken_as_resolved": "26%"}, "mean bond length": {"bar": "missed, with an error in a change of 2.7% among films, against a bar of 2% and 22% for predicting no change", "least_change_taken_as_resolved": "4%"}, "mean coordination number": {"bar": "missed, with an error in a change of 13% (15% among films), against a bar of 10% and 69% for predicting no change", "least_change_taken_as_resolved": "17%"}}}, "known_limit": "In the comparison with measurements, five of nine films with much La or Zr had a calculated κ of 1.6 to 1.8 times the measured one, though two of LaLuO₃ had a third too little. So a rise in κ that comes from adding either may not be real.", "atoms_in_the_cell": {"Hf": 14, "N": 21, "O": 40, "Y": 13, "Zr": 12}, "density_g_per_cm3": 6.811, "youngs_modulus_gpa": 131.517, "mean_coordination": 5.872, "mean_bond_length_angstrom": 2.21, "formation_energy_ev_per_atom": -2.995, "static_dielectric_constant": 23.814, "refractive_index": 2.325, "tauc_gap_ev": 3.428, "bulk_modulus_gpa": 119.911, "shear_modulus_gpa": 49.923, "electronic_dielectric_constant": 5.097, "hse06_gap_between_levels_at_gamma_ev": 3.405, "failures": [], "structure_from_the_learned_potential": {"cubic_cell_side_angstrom": 11.157, "positions_angstrom": {"Hf": [[2.992, 2.574, 9.812], [4.127, 8.415, 11.019], [5.965, 3.693, 7.213], [7.013, 9.324, 10.908], [9.266, 9.673, 8.51], [3.144, 8.613, 5.195], [3.437, 0.172, 3.721], [1.532, 7.846, 8.452], [3.967, 6.253, 3.019], [8.828, 10.57, 2.795], [10.997, 5.309, 2.498], [8.93, 4.71, 4.595], [1.573, 5.952, 5.19], [5.872, 0.85, 0.92]], "N": [[3.68, 6.503, 5.035], [1.751, 3.982, 8.848], [1.117, 6.322, 7.164], [10.092, 8.507, 5.836], [7.741, 10.62, 9.533], [3.982, 1.836, 4.769], [7.801, 8.367, 7.646], [7.541, 10.735, 1.185], [9.934, 1.051, 1.554], [7.407, 2.251, 7.351], [2.601, 10.626, 5.479], [4.296, 2.838, 7.843], [3.672, 9.183, 3.267], [9.248, 10.833, 6.881], [8.365, 8.588, 3.303], [10.934, 10.065, 3.259], [8.953, 5.249, 2.655], [9.172, 5.534, 8.726], [7.773, 11.082, 4.477], [8.076, 6.15, 5.732], [10.72, 5.807, 4.664]], "O": [[1.39, 8.001, 4.435], [6.636, 5.557, 0.193], [6.819, 4.15, 9.097], [9.79, 2.469, 9.969], [0.016, 7.317, 2.017], [5.766, 8.284, 1.189], [10.471, 7.951, 8.598], [1.072, 9.807, 8.059], [5.703, 8.152, 9.695], [5.865, 8.594, 5.442], [9.964, 3.429, 6.833], [10.558, 1.278, 4.945], [0.298, 3.235, 2.708], [2.35, 3.434, 0.668], [10.475, 10.694, 9.999], [3.083, 0.604, 8.909], [1.86, 3.955, 5.466], [8.322, 7.741, 10.974], [8.033, 2.898, 4.474], [3.221, 7.15, 1.24], [3.313, 7.074, 9.57], [0.032, 5.034, 0.454], [2.074, 1.046, 2.581], [5.934, 6.739, 3.379], [4.749, 1.907, 10.677], [1.025, 7.27, 10.33], [2.404, 9.598, 0.001], [1.947, 5.475, 3.012], [3.336, 8.323, 7.276], [5.154, 10.4, 10.882], [7.232, 1.924, 10.63], [5.255, 0.325, 2.743], [4.416, 4.36, 2.85], [6.147, 2.754, 1.638], [1.367, 1.454, 7.016], [4.168, 4.497, 10.169], [5.84, 4.356, 5.312], [5.127, 11.023, 7.25], [1.346, 1.471, 10.506], [5.572, 5.92, 7.488]], "Y": [[2.263, 5.537, 11.083], [5.863, 2.756, 3.794], [3.436, 5.372, 8.066], [0.159, 2.856, 0.425], [2.542, 3.289, 3.137], [5.426, 8.951, 7.644], [0.315, 10.613, 6.04], [7.522, 6.701, 1.823], [5.942, 9.292, 3.192], [6.026, 0.986, 8.881], [1.64, 8.818, 2.084], [7.104, 6.41, 9.177], [10.188, 6.656, 10.44]], "Zr": [[1.491, 10.834, 9.774], [8.959, 0.73, 10.86], [10.298, 8.018, 3.865], [5.915, 3.764, 10.987], [0.088, 1.048, 3.082], [9.866, 6.726, 6.962], [0.855, 3.348, 7.113], [6.051, 6.397, 5.456], [8.148, 9.266, 5.735], [3.457, 1.046, 6.702], [8.614, 1.353, 5.765], [8.814, 3.503, 8.559]]}}, "structure_relaxed_by_dft": {"cubic_cell_side_angstrom": 11.149, "positions_angstrom": {"Hf": [[2.998, 2.583, 9.812], [4.137, 8.421, 11.015], [5.96, 3.709, 7.196], [7.017, 9.309, 10.886], [9.275, 9.651, 8.509], [3.139, 8.603, 5.186], [3.423, 0.179, 3.71], [1.515, 7.847, 8.466], [3.967, 6.256, 3.02], [8.813, 10.588, 2.793], [10.978, 5.297, 2.513], [8.893, 4.703, 4.598], [1.572, 5.935, 5.183], [5.863, 0.849, 0.901]], "N": [[3.681, 6.485, 5.05], [1.753, 3.996, 8.854], [1.101, 6.309, 7.167], [10.097, 8.471, 5.836], [7.74, 10.627, 9.521], [3.968, 1.844, 4.749], [7.795, 8.355, 7.663], [7.53, 10.723, 1.184], [9.911, 1.055, 1.571], [7.394, 2.251, 7.348], [2.591, 10.62, 5.472], [4.304, 2.837, 7.837], [3.672, 9.166, 3.256], [9.229, 10.797, 6.868], [8.362, 8.595, 3.316], [10.943, 10.065, 3.266], [8.931, 5.23, 2.652], [9.171, 5.52, 8.729], [7.74, 11.063, 4.484], [8.071, 6.163, 5.731], [10.703, 5.77, 4.68]], "O": [[1.394, 7.989, 4.427], [6.648, 5.564, 0.191], [6.809, 4.156, 9.078], [9.793, 2.46, 9.954], [0.002, 7.299, 2.019], [5.777, 8.291, 1.189], [10.477, 7.923, 8.602], [1.041, 9.803, 8.041], [5.699, 8.149, 9.684], [5.866, 8.593, 5.444], [9.94, 3.438, 6.819], [10.546, 1.273, 4.954], [0.306, 3.235, 2.706], [2.354, 3.425, 0.671], [10.467, 10.68, 10.01], [3.092, 0.603, 8.894], [1.874, 3.95, 5.481], [8.325, 7.743, 10.968], [8.041, 2.863, 4.451], [3.232, 7.148, 1.235], [3.301, 7.067, 9.562], [0.028, 5.024, 0.47], [2.067, 1.053, 2.57], [5.925, 6.754, 3.37], [4.751, 1.911, 10.658], [1.029, 7.278, 10.363], [2.411, 9.596, 11.136], [1.945, 5.481, 3.016], [3.311, 8.307, 7.277], [5.147, 10.389, 10.869], [7.229, 1.93, 10.627], [5.236, 0.332, 2.724], [4.426, 4.367, 2.838], [6.136, 2.743, 1.628], [1.351, 1.461, 7.033], [4.165, 4.5, 10.17], [5.884, 4.348, 5.276], [5.112, 11.018, 7.233], [1.358, 1.483, 10.493], [5.567, 5.908, 7.475]], "Y": [[2.269, 5.532, 11.077], [5.882, 2.719, 3.775], [3.426, 5.398, 8.037], [0.158, 2.854, 0.42], [2.56, 3.292, 3.124], [5.403, 8.946, 7.635], [0.308, 10.585, 6.021], [7.525, 6.709, 1.83], [5.944, 9.306, 3.189], [6.019, 0.98, 8.864], [1.637, 8.796, 2.058], [7.1, 6.412, 9.169], [10.189, 6.643, 10.455]], "Zr": [[1.486, 10.842, 9.758], [8.943, 0.731, 10.857], [10.301, 8.044, 3.857], [5.919, 3.767, 10.978], [0.091, 1.076, 3.092], [9.897, 6.686, 6.951], [0.843, 3.359, 7.121], [6.052, 6.395, 5.444], [8.131, 9.234, 5.737], [3.432, 1.048, 6.704], [8.596, 1.34, 5.774], [8.801, 3.493, 8.555]]}}, "run_times": ["melt and quench on the learned potential PET-MAD-S 1.6 (with VASP's single points, to correct its pressure), 6 runs (100 atoms): 7,759 to 19,771 s each on 4 vCPUs (AMD EPYC).", "r²SCAN+rVV10 relaxation in VASP, 6 runs (100 atoms): 580 to 2,190 s each on 16 vCPUs (AMD EPYC).", "r²SCAN response to a field in VASP, 4 runs (100 atoms): 1,498 to 3,202 s each on 16 vCPUs (AMD EPYC, Intel Xeon).", "r²SCAN+rVV10 force constants in VASP, 4 runs (100 atoms): 747 to 950 s each on 16 vCPUs (AMD EPYC).", "r²SCAN+rVV10 elastic constants in VASP, 6 runs (100 atoms): 849 to 1,878 s each on 16 vCPUs (AMD EPYC, Intel Xeon).", "HSE06 levels in VASP, 4 runs (100 atoms): 264 to 596 s each on 16 vCPUs (AMD EPYC, Intel Xeon).", "r²SCAN optical spectrum in VASP, 4 runs (100 atoms): 714 to 974 s each on 16 vCPUs (AMD EPYC, Intel Xeon)."]}